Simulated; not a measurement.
{"formula": "Ti2CrIr", "space_group": "P4/mmm", "property": "plasma frequency and Fermi velocity", "method": {"name": "r²SCAN", "program": "The DFT code and BoltzTraP2 26.3.1", "known_error": "In our tests on 28 metals, its plasma frequencies missed the measured ones by 13% in the median and were mostly too high, most of all in the magnets Fe and FeSn, at 1.7 and 2.6 times the measured."}, "notes": ["BoltzTraP2 interpolated the bands from 312 irreducible k-points. The sums over the Fermi surface are at 300 K, without spin–orbit coupling. The plasma frequency is Drude's, unscreened. All electrons are taken to have one mean free path λ, which isn't calculated. Correlations that make electrons heavier are left out.", "These are the figures of the magnetic order that is given, and can change much with that order.", "The remaining notes are on the crystal's structure and ground state.", "r²SCAN puts the magnetic metals Cr, Fe and Co too low in energy beside many of their compounds, so one that has been made can seem unstable, most of all where that element is among its competing phases.", "r²SCAN can give a metal moments that are too large, or that the real one lacks, and can choose the wrong order."], "caution": "The crystal's structure or ground state is in some doubt; see the notes after the results.", "structure": {"cell": {"a": 3.044, "c": 6.216}, "sites": [["Ti", "2g", 0, 0, 0.2422], ["Cr", "1c", 0.5, 0.5, 0], ["Ir", "1d", 0.5, 0.5, 0.5]], "relaxed_in": "r²SCAN", "starting_structure": "a calculated one from the Open Quantum Materials Database"}, "values": {"plasma_frequency_eV": 3.95, "rms_fermi_velocity_1e5_m_per_s": 4.3, "resistivity_times_mean_free_path_1e-16_ohm_m2": 14.6, "lowest_plasma_frequency_eV": 3.39, "highest_plasma_frequency_eV": 4.21, "resistivity_times_mean_free_path_along_best_axis_1e-16_ohm_m2": 13.1, "resistivity_times_mean_free_path_along_worst_axis_1e-16_ohm_m2": 19.0, "spin_polarisation_of_current_percent": -38}, "ground_state": {"method": "r²SCAN", "program": "dft", "energy_above_hull_meV_per_atom": 33, "magnetic_order": "ferromagnetic", "kind_of_order_is_decided_in_this_method": false}, "notes_on_the_results": {"notes": ["The plasma frequency is 4.21 eV in the ab plane and 3.39 along c, with a root mean square of 3.95.", "The resistivity times λ is 13.1 × 10⁻¹⁶ Ω m² in the ab plane and 19.0 along c, with a harmonic mean of 14.6.", "The mean plasma frequency is 2.20 eV for the majority spin and 3.29 eV for the minority spin, which add in squares. In these sums the two spins have 0.08 and 0.39 states per eV and atom, with root-mean-square velocities of 5.80 and 3.92 × 10⁵ m/s. With one relaxation time, the current's spin polarisation is 38%, in favour of the minority spin.", "The remaining notes are on the crystal's structure and ground state.", "Another structure of this formula, one from the Materials Project in space group Fm-3m, lies 26 meV per atom below the crystal.", "The magnetic order is undecided, since the lowest states are too close to rank with confidence."]}, "run_times": {"this_property": ["r²SCAN single point with band energies, 3 runs (4 atoms, 3,872 k-points, spin-polarised): from 14 s (bands at 126 k-points) to 17 s (bands at 320 k-points) on 16 vCPUs (Intel Xeon), summing to 48 s.", "BoltzTraP2, band interpolation and Boltzmann transport, 2 runs (4 atoms, 8 bands): 8 s (126 irreducible k-points) and 9 s (312 irreducible k-points) on 4 vCPUs (AMD EPYC).", "Together these used 14 vCPU-minutes."]}}